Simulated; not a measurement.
{"formula": "Ca2MgRh4Ge3", "space_group": "P-4m2", "property": "orbital make-up of the electronic states", "method": {"name": "r²SCAN, with Löwdin's projections of the states", "program": "our DFT code", "known_error": "In our tests on 61 crystals, our DFT code and VASP agreed within 0.05 eV on a centre and 1 point on a share nine times in ten, but another choice of orbitals often changes a share by 10 to 60% of itself, and typically moves a centre by 0.1 eV, or by 0.3 for an early metal's d and 0.7 for a metal's p."}, "notes": ["Our DFT code projects the states on free atoms' orbitals, made orthogonal by Löwdin's method, and our own script averages over energy, so counts and shares are approximate.", "A shell's centre is the mean energy of the middle 80% of its filled states, over all its element's atoms, and its marks are the means around their 10% and 90% points. Its count includes its share of the bonds, so a formally empty shell has one too.", "Energies are from the Fermi level, and states are counted down to −12 eV, or −17 for Ge 4s and Ge 4p. A shell may have gaps between its marks, so its centre is a mean and needn't be a level. Weight in a distant band can pull a mark far out, and the centre too.", "Densities of states are of both spins, and are converged to about 5%, except beside narrow peaks and in dips. Those at the Fermi level are averaged over about 0.1 eV, so beside a steep edge they take in its tail.", "The rest of the states lies in shells that aren't named, such as most elements' outer s, or in no orbital, as between the atoms. Most metals' empty p shells aren't projected on, so their neighbours' counts and shares take in part of that weight.", "The empty d shell of Ca is projected on for the shares, and not for the counts.", "The d shell of Ca is wide enough to take in part of the neighbours' states, so its weight at the Fermi level can be too high."], "structure": {"cell": {"a": 4.152, "c": 10.452}, "sites": [["Ca", "2g", 0, 0.5, 0.2555], ["Mg", "1a", 0, 0, 0], ["Rh", "1c", 0.5, 0.5, 0.5], ["Rh", "1d", 0, 0, 0.5], ["Rh", "2g", 0, 0.5, 0.8581], ["Ge", "1b", 0.5, 0.5, 0], ["Ge", "2g", 0, 0.5, 0.6245]], "relaxed_in": "r²SCAN", "starting_structure": "a calculated one from the Alexandria database"}, "values": {"filled_shells": {"Rh 4d": {"electrons_per_atom": 8.6, "centre_eV": -2.64, "lower_mark_eV": -4.5, "upper_mark_eV": -1.3}, "Ge 4s": {"electrons_per_atom": 1.5, "centre_eV": -9.29, "lower_mark_eV": -10.1, "upper_mark_eV": -4.9}, "Ge 4p": {"electrons_per_atom": 3.0, "centre_eV": -3.57, "lower_mark_eV": -5.2, "upper_mark_eV": -0.8}}, "states_at_the_fermi_level_per_eV_per_atom": 0.37, "mean_states_per_eV_per_atom_in_ranges_from_the_fermi_level": {"−1.5 to 0 eV": 0.46, "−0.3 to 0 eV": 0.36, "0 to 0.3 eV": 0.4, "0 to 1.5 eV": 0.48}, "shares_at_the_fermi_level_percent": {"Rh 4d": 39, "Ge 4p": 28, "Ca 3d": 14, "Ge 4s": 4, "the rest": 14}, "states_at_the_fermi_level_per_eV_per_atom_of_its_element": {"Ca 3d": 0.25, "Rh 4d": 0.36, "Ge 4s": 0.052, "Ge 4p": 0.35}}, "ground_state": {"method": "r²SCAN", "program": "our DFT code", "energy_above_hull_meV_per_atom": 16, "magnetic_order": "none"}, "notes_on_the_results": {"notes": ["Within 1.5 eV of the Fermi level the density of states, per eV and atom and averaged over about 0.1 eV, is highest (0.95) at the lower end of that range. Within 1.5 eV of the Fermi level it is lowest (0.33) at −0.60 eV."]}, "run_times": {"this_property": ["Our DFT code, r²SCAN single point with density of states, 2 runs (10 atoms, 324 k-points, 1,792-point k-mesh for the density of states): 31 to 33 s each on 16 vCPUs (AMD EPYC).", "Of these, the runs added for the analysis of the shells (methods run: r²SCAN) used 8.8 vCPU-minutes.", "Of these, the runs added for the analysis of the Fermi level (methods run: r²SCAN) used 8.3 vCPU-minutes.", "A calculation may also rest on runs that weren't added for it."]}}